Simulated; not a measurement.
{"formula": "CoS2", "space_group": "Pnma", "property": "magnetic ground state among collinear orders", "method": {"name": "r²SCAN", "program": "dft", "known_error": "On insulators without a U in our tests, it told rightly whether a magnet has a net moment or is an antiferromagnet in 124 of 135, missed measured ordered moments by 0.4 μB on average, and gave an order to 9 of 22 that really have none. Its competing phases and elements may have used any of our builds. Put on one zero, their energies agreed within 0.13 meV per atom in nine of ten, but about one magnetic run in fifty ended in another state."}, "caution": "Some of these results are doubtful; see the notes after them.", "values": {"magnetic_order": "none", "kind_of_order_is_decided_in_this_method": true, "net_moment_μB_per_formula_unit": 0.0}, "measured": ["Measured on CoS2 (pyrite, Pa-3): saturation moment per atom 0.293 μB.", "Measured on CoS2 (pyrite, Pa-3): saturation moment per atom 0.27 μB (given as unpaired electrons per Co, saturation magnetization)."], "structure": {"cell": {"a": 19.136, "b": 3.349, "c": 5.447}, "sites": [["Co", "4c", 0.0759, 0.25, 0.0709], ["Co", "4c", 0.3039, 0.25, 0.0444], ["S", "4c", 0.1236, 0.25, 0.4418], ["S", "4c", 0.2649, 0.25, 0.6661], ["S", "4c", 0.3576, 0.25, 0.4267], ["S", "4c", 0.4924, 0.25, 0.717]], "relaxed_in": "r²SCAN", "starting_structure": "a guess, made by putting other elements into another crystal's structure, and relaxing or resizing it with learned potentials"}, "ground_state": {"method": "r²SCAN", "program": "dft", "energy_above_hull_meV_per_atom": 34}, "notes_on_the_results": {"notes": ["The crystal lies 34 meV per atom above another structure of this formula, a measured one (COD 9007682) in space group Pa-3.", "No lower state came from starting with parallel or opposed spins.", "In r²SCAN, a gap as narrow as this crystal's is often half the real one, or less."]}}